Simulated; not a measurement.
{"formula": "LaAuZn2", "space_group": "Cmcm", "property": "orbital make-up of the electronic states", "method": {"name": "r²SCAN, with Löwdin's projections of the states", "program": "our DFT code", "known_error": "In our tests on 61 crystals, our DFT code and VASP agreed within 0.05 eV on a centre and 1 point on a share nine times in ten, but another choice of orbitals often changes a share by 10 to 60% of itself, and typically moves a centre by 0.1 eV, or by 0.3 for an early metal's d and 0.7 for a metal's p."}, "notes": ["Our DFT code projects the states on free atoms' orbitals, made orthogonal by Löwdin's method, and our own script averages over energy, so counts and shares are approximate.", "A shell's centre is the mean energy of the middle 80% of its filled states, over all its element's atoms, and its marks are the means around their 10% and 90% points. Its count includes its share of the bonds, so a formally empty shell has one too.", "In our tests against measurement (in arXiv:1505.05245 and arXiv:2007.11150), r²SCAN put the d states of Zn and Cd 1.6 to 3.2 eV too high.", "Energies are from the Fermi level, and states are counted down to −12 eV, or −17 for La 5d and Zn 3d. A shell may have gaps between its marks, so its centre is a mean and needn't be a level. Weight in a distant band can pull a mark far out, and the centre too.", "Densities of states are of both spins, and are converged to about 5%, except beside narrow peaks and in dips. Those at the Fermi level are averaged over about 0.1 eV, so beside a steep edge they take in its tail.", "The d shell of La is wide enough to take in part of the neighbours' states, so its weight in the filled states and at the Fermi level can be too high.", "The f shell of La is empty in the free atom, so its count is mixed in from other states, and its weight in the filled states and at the Fermi level depends much on the projection.", "These states are calculated without spin–orbit coupling, which would split Au 5d."], "caution": "Some of these results are doubtful; see the notes after them.", "values": {"filled_shells": {"La 5d": {"electrons_per_atom": 2.8, "centre_eV": -2.38, "lower_mark_eV": -6.2, "upper_mark_eV": -0.3}, "La 4f": {"electrons_per_atom": 0.2, "centre_eV": -1.78, "lower_mark_eV": -5.6, "upper_mark_eV": -0.2}, "Au 5d": {"electrons_per_atom": 9.6, "centre_eV": -4.96, "lower_mark_eV": -6.1, "upper_mark_eV": -4.1}, "Zn 3d": {"electrons_per_atom": 10.0, "centre_eV": -7.42, "lower_mark_eV": -7.8, "upper_mark_eV": -6.9}}, "states_at_the_fermi_level_per_eV_per_atom": 0.56, "mean_states_per_eV_per_atom_in_ranges_from_the_fermi_level": {"−1.5 to 0 eV": 0.46, "−0.3 to 0 eV": 0.57, "0 to 0.3 eV": 0.61, "0 to 1.5 eV": 0.46}, "shares_at_the_fermi_level_percent": {"La 5d": 49, "La 4f": 5, "Au 5d": 3, "Zn 3d": 1, "the rest": 42}, "states_at_the_fermi_level_per_eV_per_atom_of_its_element": {"La 5d": 1.1, "La 4f": 0.12, "Au 5d": 0.063, "Zn 3d": 0.009}}, "structure": {"cell": {"a": 4.679, "b": 10.236, "c": 6.861}, "sites": [["La", "4c", 0, 0.0947, 0.25], ["Au", "4c", 0, 0.797, 0.25], ["Zn", "8f", 0, 0.3785, 0.0638]], "relaxed_in": "r²SCAN", "starting_structure": "a calculated one from the Alexandria database"}, "ground_state": {"method": "r²SCAN", "program": "our DFT code", "energy_above_hull_meV_per_atom": 19, "magnetic_order": "none"}, "notes_on_the_results": {"notes": ["Within 1.5 eV of the Fermi level the density of states, per eV and atom and averaged over about 0.1 eV, is highest (0.82) at +0.30 eV. It stays above half of that from −0.88 to +0.58 eV. Within 1.5 eV of the Fermi level it is lowest (0.19) at +0.85 eV.", "The rest of the states lies in shells that aren't named, such as most elements' outer s, or in no orbital, as between the atoms. At the Fermi level it is so large that the named shells are a poor description. Most metals' empty p shells aren't projected on, so their neighbours' counts and shares take in part of that weight."]}, "run_times": {"this_property": ["Our DFT code, r²SCAN single point with density of states (8 atoms, 320 k-points, 2,560-point k-mesh for the density of states): 26 s on 16 vCPUs (AMD EPYC)."]}}